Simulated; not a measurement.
{"formula": "Gd2O3", "space_group": "C2/m", "property": "band gap and magnetic moments under pressure", "method": {"name": "r²SCAN, from cells of slightly less and more volume with the shape and atoms relaxed, at 0 K", "program": "dft", "known_error": "In our tests of r²SCAN on nine mostly stiff crystals without moments, the gap's dE/d ln V was on average 1.0 eV from the measured one and its dE/dP 7 meV per GPa, though a soft crystal's error per GPa can be many times that, and those tests say nothing of a magnet's slopes."}, "notes": ["The remaining notes are on the crystal's structure and ground state.", "A real form can lie above another if it is made at high pressure or temperature. DFT can also misrank two forms, as r²SCAN puts rutile above anatase, and hcp Co above bcc.", "The gap in r²SCAN is typically 20 to 30% too narrow, by our tests.", "r²SCAN can choose the wrong magnetic order, or give one to a crystal that really has none."], "caution": "The crystal's structure or ground state is in some doubt; see the notes after the results.", "values": {"gap_slope_with_pressure_meV_per_GPa": 12.3, "gap_slope_with_log_volume_eV": -1.75, "least_direct_gap_slope_with_log_volume_eV": -1.81, "log_moment_slope_with_log_volume": 0.02, "hydrostatic_bulk_modulus_GPa": 142}, "measured": ["Measured: bulk modulus 114 GPa (powder, sonic resonance)."], "structure": {"cell": {"a": 14.129, "b": 3.563, "c": 8.756, "beta": 100.1}, "sites": [["Gd", "4i", 0.1349, 0, 0.4883], ["Gd", "4i", 0.1905, 0, 0.1376], ["Gd", "4i", 0.4669, 0, 0.187], ["O", "2a", 0, 0, 0], ["O", "4i", 0.0281, 0, 0.6565], ["O", "4i", 0.2952, 0, 0.3756], ["O", "4i", 0.3249, 0, 0.029], ["O", "4i", 0.3719, 0, 0.7166]], "relaxed_in": "r²SCAN", "starting_structure": "a calculated one from the Materials Project"}, "ground_state": {"method": "r²SCAN", "program": "dft", "energy_above_hull_meV_per_atom": 21, "band_gap_eV": 3.98, "magnetic_order": "antiferromagnetic"}, "notes_on_the_results": {"notes": ["With 2% less and more volume (steps of 0.02 in ln V), and the shape and atoms relaxed, in the same magnetic order, the pressure changes by +2.94 and −2.75 GPa, which is a bulk modulus of 142 GPa. Each 1% of volume changes a by 0.52%, b by 0.20% and c by 0.31%, and the angles too.", "The r²SCAN gap changes by +34 meV when squeezed and by −36 meV when stretched, so dE/d ln V is −1.75 eV and dE/dP is 12.3 meV per GPa.", "The least direct gap changes by +35 meV when squeezed and by −37 meV when stretched, so its dE/d ln V is −1.81 eV and its dE/dP is 12.7 meV per GPa.", "The integral of the spin density's size, which is 2.82 μB per atom, changes by −0.04% when squeezed and by +0.04% when stretched, so d ln m/d ln V is 0.02.", "The remaining notes are on the crystal's structure and ground state.", "The crystal lies 21 meV per atom above another structure of this formula, a measured one (COD 4004084) in space group Ia-3."]}, "run_times": {"this_property": ["r²SCAN relaxation in a fixed cell, 9 runs (30 atoms, 108 k-points, spin-polarised): from 3.5 min (3 steps) to 11 min (6 steps) on 16 vCPUs (AMD EPYC), summing to 60 min.", "r²SCAN single point with band energies, 3 runs (30 atoms, 108 k-points, bands at 32 k-points, spin-polarised): 96 s to 3.1 min each on 16 vCPUs (AMD EPYC), summing to 7.9 min.", "Together these used 18 vCPU-hours."]}}